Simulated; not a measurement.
{"formula": "TiFeGa2", "space_group": "P4/mmm", "property": "optical response and colour of a metal", "method": {"name": "r²SCAN", "program": "dft", "known_error": "In our tests on 21 metals, its reflectance near 633 nm missed the measured one by 4 percentage points in the median, but by 19 to 28 in copper, TiN and AuAl₂, and in an earlier test by 38 in VN."}, "notes": ["The spectrum is that of independent particles, without local fields or spin–orbit coupling. The free electrons' damping isn't calculated, but taken as 0.1 eV. The transitions between bands are smeared by 0.1 eV, and their lifetimes, which would smooth peaks and dips, are left out.", "A reflectance is a flat surface's at normal incidence, and the colour is that of its mirror reflection in daylight. They and ε are means over polarisations. The film is free-standing and has that mean ε, and the sunlight is AM1.5G. The sphere is far smaller than the wavelength, and a value for a range is a mean over photon energy.", "These are the figures of the magnetic order that is given, and can change much with that order. The plasma energy and colour can be far off if the moments are false.", "The lowest plasmon is taken as the first energy at which ε₁ rises through zero with an ε₂ under 2, or under 5 if that zero is sharp. The strongest peak of energy loss can lie far higher. Over 8 eV ε₁ often grazes zero, so the plasmon can be many eV wide, and another zero could have counted. Its energy hasn't been tested against measurement.", "The remaining notes are on the crystal's structure and ground state.", "r²SCAN puts the magnetic metals Cr, Fe and Co too low in energy beside many of their compounds, so one that has been made can seem unstable, most of all where that element is among its competing phases.", "r²SCAN can give a metal moments that are too large, or that the real one lacks, and can choose the wrong order."], "structure": {"cell": {"a": 3.843, "c": 3.885}, "sites": [["Ti", "1a", 0, 0, 0], ["Fe", "1c", 0.5, 0.5, 0], ["Ga", "2e", 0, 0.5, 0.5]], "relaxed_in": "r²SCAN", "starting_structure": "a calculated one from the Alexandria database"}, "values": {"unscreened_plasma_energy_of_free_electrons_eV": 2.5, "polarisation_of_plasmon_and_onset": "none, as they are those of the mean ε", "lowest_plasmon_eV": 15.94, "interband_onset_eV": null, "reflectance_percent": {"450 nm": 43, "550 nm": 45, "633 nm": 52, "650 nm": 53}, "permittivity_at_633_nm": {"ε1": -0.41, "ε2": 18}, "interband_ε2": {"0.5 eV": 78, "0.75 eV": 47, "1 eV": 35, "1.25 eV": 32, "1.5 eV": 26, "2 eV": 17, "3 eV": 13, "5 eV": 16}, "plasmonic_quality_−ε1/ε2_at_633_nm": 0.02, "colour_CIELAB": {"L*": 74, "a*": 4, "b*": 3, "C*": 5}, "sunlight_absorbed_by_an_opaque_piece_percent": 45, "daylight_through_a_10_nm_film_percent": 30, "width_of_hyperbolic_range_eV": 0.0, "absorption_of_a_small_sphere_in_water_um2_per_um3": {"400 to 700 nm": 15, "700 to 1350 nm": 5.0}, "mean_interband_ε2_from_800_to_2500_nm": 41}, "ground_state": {"method": "r²SCAN", "program": "dft", "energy_above_hull_meV_per_atom": 15, "magnetic_order": "antiferromagnetic"}, "notes_on_the_results": {"notes": ["The mean ε₁ first rises through zero at 0.94 eV, but with an ε₂ of 37 that is too damped to count as a plasmon. The lowest zero that is sharp, or has little loss, is the plasmon at 15.94 eV.", "Up to 8 eV, the mean ε₂ of the transitions between bands has a local peak of 16 at 5.0 eV. It is already over 1 at 0.3 eV, the lowest energy that is looked at, so no onset is given. A clear window, in which it stays under 1 just above the plasmon, is looked for only where the plasmon lies under 5 eV.", "At 633 nm, by axis, ε is −1.1 + 16i across c and 1.0 + 20i along c.", "The absorption of a small sphere of it in water has no strong, clear peak between 0.5 and 5 eV, but rises to 32 μm² per μm³ by 5 eV. The sphere's plasmon needs ε₁ near −3.5 and a small ε₂.", "From 0.49 eV to 2.10 eV, ε₁ is negative for one polarisation and positive for another, and that is the widest of several such stretches. But to count as hyperbolic it has to be larger in size than ε₂ in both, and no such range is 0.05 eV wide. Within that stretch it comes nearest at 0.72 eV, where ε is −19 + 60i across c and 14 + 34i along c."]}, "run_times": {"this_property": ["r²SCAN single point with independent-particle optics (8 atoms, 9×9×9 k-mesh, 111 bands, k·p interpolation between the k-points, spin-polarised): 4.0 min on 4 vCPUs (Intel Xeon)."]}}